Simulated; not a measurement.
{"formula": "KFeSiO4", "space_group": "P6_3", "property": "effective masses", "method": {"name": "r²SCAN+U without spin–orbit coupling or phonons, as the bare bands' conductivity masses, averaged over each edge's carriers at 300 K", "program": "The DFT code and BoltzTraP2 26.3.1"}, "notes": ["A carrier's mass is the harmonic mean over directions.", "The distance to the next band is the least at one k-point, among the states within 0.1 eV of the edge.", "The moments are held in their order, which a real crystal may have lost at 300 K. Another order, even of nearly the same energy, can halve or double a heavy mass.", "Values are capped at 50 mₑ. A heavier mass is only rough, and the interpolation's noise can make it far too light.", "These masses can depend strongly on the U, and with the same U two codes differed by a quarter in one of our tests. Real carriers in such a crystal may hop as small polarons, which are left out.", "Coordinates of k are in the reciprocal axes of the conventional cell.", "The remaining notes are on the crystal's structure and ground state.", "In our tests on oxides, the gap in r²SCAN with a U missed measured ones by 0.5 eV on average, and was about as often too wide as too narrow.", "r²SCAN+U can choose the wrong magnetic order, or give one to a crystal that really has none."], "caution": "Some of these results are doubtful; see the notes after them.", "values": {"electron_mass_mₑ": 26, "electron_masses_by_direction_mₑ": {"in the ab plane": 18, "along c": "over 50"}, "electron_density_of_states_mass_mₑ": 17, "effective_density_of_conduction_states_at_300_K_per_cm3": 1.8e+21, "conduction_bottom_at": "near k = (0.33, 0.32, 0.4)", "distance_to_the_next_conduction_band_of_its_spin_eV": 0.0, "hole_mass_mₑ": 9.2, "hole_masses_by_direction_mₑ": {"in the ab plane": 7.6, "along c": 16}, "hole_density_of_states_mass_mₑ": 15, "effective_density_of_valence_states_at_300_K_per_cm3": 1.4e+21, "valence_top_at": "near k = (0.34, 0.31, 0.07)", "distance_to_the_next_valence_band_of_its_spin_eV": 0.0}, "structure": {"cell": {"a": 5.246, "c": 9.024}, "sites": [["K", "2a", 0, 0, 0], ["Fe", "2b", "1/3", "2/3", 0.1952], ["Si", "2b", "1/3", "2/3", 0.81], ["O", "2b", "1/3", "2/3", 0.9897], ["O", "6c", 0.0302, 0.6488, 0.7532]], "relaxed_in": "r²SCAN+U (U = 2.5 eV on Fe)", "starting_structure": "a calculated one from the Open Quantum Materials Database"}, "ground_state": {"method": "r²SCAN+U", "program": "dft", "energy_above_hull_meV_per_atom": 0, "magnetic_order": "antiferromagnetic"}, "notes_on_the_results": {"notes": ["Electrons, whose edge lies at a point near k = (0.33, 0.32, 0.4): 18.1 mₑ in the ab plane and 250 along c, with a harmonic mean of 26.2. Their density-of-states mass, with all bands and valleys, is 17.2 mₑ. At the edge's own wavevector, the next band of its spin lies 0.17 eV higher. Among the states within 0.1 eV of the edge, that vertical distance falls to zero."], "on_the_method": {"known_error": "We have no test on magnets or on bands as narrow as its electrons' and holes', whose masses depend strongly on the functional and the U, and whose real carriers often hop as small polarons."}}, "run_times": {"this_property": ["r²SCAN+U single point with band energies, 6 runs (14 atoms, 196 k-points, spin-polarised): from 16 s (bands at 66 k-points) to 69 s (bands at 320 k-points) on 16 vCPUs, summing to 3.1 min.", "BoltzTraP2, band interpolation and Boltzmann transport (14 atoms, 14 bands, 366 irreducible k-points): 11 s on 4 vCPUs (Intel Xeon).", "Together these used 51 vCPU-minutes."]}}